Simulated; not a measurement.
{"material": "amorphous Si₆₅Ge₃₅ oxide", "family": "silicate glasses and oxynitrides", "design": {"base": "Si", "second": "Ge", "second_percent": 35, "third": null, "third_percent": 0, "fourth": null, "fourth_percent": 0, "nitrogen": 0}, "nominal_atomic_percent": {"Ge": 11.67, "O": 66.67, "Si": 21.67}, "method": "One cell of this glass, which learned potentials quenched from the melt and DFT then relaxed. One cell's values scatter about the glass's. Springs kept the hot anions from pairing. So fast a quench leaves more disorder than a real glass has, and the composition may really crystallise or unmix. VASP then calculated the cells in r²SCAN+rVV10 at one k-point, without spin. A learned potential proposes how the ions follow a strain or a field, and directions in which it slides are pinned. That can leave one cell's modulus a fifth too high. The moduli are Voigt's averages, an upper bound. Neighbours are counted within 1.32 times the cation's usual distance to its three nearest anions, and their means are over the cations. The mean bond length averages each kind of bond's median. The formation energy is from the elements' crystals and molecules, with no correction. The electrons' responses are plain r²SCAN's. The spectrum is of independent electrons on a finer mesh, with the empty bands raised by HSE06's shift. Tauc's line is fitted where α is 30,000 to 200,000 per cm, and no gap is given where it ends well below the cells' lowest transitions. The index is at 633 nm, from ε∞ in a finite field, with that spectrum's dispersion.", "check_against_measurements": {"summary": "Against measurements on dense films and bulk glasses of oxides and oxynitrides, this method's mean error, and its root-mean-square error in a change, were: density 1% low and 5% (45 cases); Young's modulus 18% low and 21% (29 cases); index 1% high and 3% (34 cases); dielectric constant κ 3% low and 37% (76 cases); Tauc gap 13% low and 23% (31 cases, and 1 with no value). Over amorphous materials of all sorts, they were 1% high and 2% for 50 bond lengths, and 1% high and 13% for 53 coordination numbers. No formation energy or thermal conductivity was compared.", "properties": {"density": {"bar": "met", "least_change_taken_as_resolved": "12%"}, "Young's modulus": {"bar": "missed, with an error in a change of 21% (23% among films), against a bar of 11% and 64% for predicting no change", "least_change_taken_as_resolved": "26%"}, "refractive index": {"bar": "missed, with an error in a change of 4.1% among films, against a bar of 3.5% and 19% for predicting no change", "least_change_taken_as_resolved": "7%"}, "dielectric constant κ": {"bar": "missed, with an error in a change of 37% (45% among films), against a bar of 15% and 90% for predicting no change", "least_change_taken_as_resolved": "57%"}, "Tauc gap": {"bar": "missed, with an error in a change of 23%, against a bar of 9% and 39% for predicting no change", "least_change_taken_as_resolved": "26%"}, "mean bond length": {"bar": "missed, with an error in a change of 2.7% among films, against a bar of 2% and 22% for predicting no change", "least_change_taken_as_resolved": "4%"}, "mean coordination number": {"bar": "missed, with an error in a change of 13% (15% among films), against a bar of 10% and 69% for predicting no change", "least_change_taken_as_resolved": "17%"}}}, "atoms_in_the_cell": {"Ge": 11, "O": 66, "Si": 22}, "density_g_per_cm3": 2.814, "youngs_modulus_gpa": 68.78, "mean_coordination": 4.0, "mean_bond_length_angstrom": 1.663, "formation_energy_ev_per_atom": -2.563, "static_dielectric_constant": 4.409, "refractive_index": 1.53, "tauc_gap_ev": 6.266, "bulk_modulus_gpa": 42.339, "shear_modulus_gpa": 27.976, "electronic_dielectric_constant": 2.311, "hse06_gap_between_levels_at_gamma_ev": 6.219, "failures": [], "structure_from_the_learned_potential": {"cubic_cell_side_angstrom": 11.351, "positions_angstrom": {"Ge": [[8.232, 2.549, 3.15], [11.324, 7.738, 10.987], [6.453, 4.642, 4.452], [5.927, 10.88, 10.017], [9.375, 6.528, 1.493], [5.004, 2.759, 1.316], [10.595, 10.499, 4.42], [3.255, 0.244, 5.582], [0.092, 2.183, 10.753], [10.469, 10.744, 10.223], [4.48, 1.448, 8.027]], "O": [[0.198, 9.055, 4.73], [6.677, 5.565, 10.329], [9.701, 7.763, 0.312], [4.461, 0.174, 6.843], [8.427, 1.037, 2.358], [8.944, 2.571, 4.748], [6.468, 11.183, 0.295], [0.995, 7.595, 1.041], [9.71, 6.18, 8.132], [3.053, 5.251, 6.904], [8.814, 7.245, 5.865], [7.147, 9.777, 9.418], [6.527, 0.164, 4.52], [0.257, 3.103, 5.387], [0.292, 4.068, 2.986], [10.415, 10.613, 2.692], [5.512, 1.369, 2.199], [0.134, 0.487, 5.056], [6.983, 3.998, 5.998], [6.632, 3.235, 3.403], [9.161, 8.705, 7.983], [7.388, 10.331, 6.948], [3.05, 1.563, 9.032], [3.956, 0.618, 4.052], [7.96, 9.841, 1.986], [10.094, 5.185, 4.9], [6.415, 3.62, 0.706], [3.444, 8.186, 0.579], [3.899, 3.786, 2.209], [4.914, 5.36, 4.025], [9.617, 7.083, 3.155], [0.359, 6.464, 9.859], [2.273, 8.71, 3.05], [4.469, 9.923, 10.222], [9.497, 11.087, 0.276], [7.604, 1.402, 6.515], [3.495, 4.148, 9.376], [11.269, 1.75, 7.475], [2.217, 1.522, 6.133], [0.01, 9.249, 10.115], [7.584, 5.878, 4.08], [5.316, 5.447, 8.048], [2.95, 6.303, 2.408], [4.6, 3.032, 7.275], [0.846, 6.642, 7.272], [5.239, 5.854, 1.319], [0.141, 4.325, 8.182], [4.069, 2.281, 11.282], [10.537, 5.292, 0.961], [5.001, 7.423, 9.77], [9.085, 3.785, 2.324], [2.425, 7.582, 5.472], [1.362, 5.384, 4.936], [9.4, 11.056, 8.853], [0.435, 0.529, 10.371], [7.225, 7.032, 8.138], [6.022, 8.594, 0.575], [9.151, 3.367, 7.314], [10.908, 2.517, 1.01], [2.498, 10.082, 5.378], [8.996, 10.757, 5.053], [5.418, 10.205, 2.57], [1.57, 3.074, 10.679], [10.165, 2.698, 9.678], [5.813, 0.991, 9.084], [7.778, 5.939, 1.291]], "Si": [[0.611, 1.682, 6.007], [1.961, 6.206, 6.18], [2.436, 7.714, 1.763], [6.073, 6.402, 9.087], [10.6, 3.895, 1.778], [8.269, 10.011, 8.282], [9.053, 6.367, 4.52], [7.628, 11.337, 5.709], [8.159, 2.869, 6.153], [4.072, 4.46, 7.886], [3.046, 2.772, 10.128], [5.368, 0.269, 3.367], [6.545, 5.244, 0.553], [8.694, 7.247, 7.492], [10.503, 3.034, 8.129], [4.241, 5.346, 2.508], [1.837, 8.833, 4.621], [6.471, 9.936, 1.358], [4.702, 8.478, 10.962], [9.097, 10.999, 1.827], [11.282, 5.923, 8.391], [0.142, 4.442, 4.541]]}}, "structure_relaxed_by_dft": {"cubic_cell_side_angstrom": 11.343, "positions_angstrom": {"Ge": [[8.223, 2.545, 3.147], [11.31, 7.728, 10.971], [6.437, 4.643, 4.443], [5.937, 10.881, 10.023], [9.364, 6.524, 1.492], [5.008, 2.754, 1.314], [10.587, 10.494, 4.42], [3.253, 0.249, 5.581], [0.091, 2.179, 10.749], [10.462, 10.737, 10.203], [4.488, 1.448, 8.026]], "O": [[0.197, 9.045, 4.729], [6.689, 5.57, 10.317], [9.683, 7.761, 0.304], [4.465, 0.173, 6.837], [8.417, 1.034, 2.348], [8.923, 2.56, 4.752], [6.472, 11.174, 0.313], [0.978, 7.586, 1.044], [9.705, 6.178, 8.134], [3.06, 5.249, 6.894], [8.82, 7.249, 5.865], [7.16, 9.774, 9.429], [6.524, 0.177, 4.518], [0.249, 3.101, 5.386], [0.289, 4.074, 2.982], [10.413, 10.613, 2.69], [5.517, 1.362, 2.193], [0.137, 0.492, 5.044], [6.964, 3.995, 5.993], [6.62, 3.242, 3.387], [9.168, 8.707, 7.985], [7.375, 10.314, 6.948], [3.048, 1.558, 9.021], [3.95, 0.627, 4.048], [7.964, 9.821, 1.991], [10.083, 5.179, 4.901], [6.42, 3.61, 0.692], [3.429, 8.18, 0.571], [3.896, 3.775, 2.211], [4.902, 5.369, 4.014], [9.615, 7.081, 3.153], [0.367, 6.452, 9.851], [2.27, 8.707, 3.044], [4.47, 9.927, 10.216], [9.49, 11.081, 0.266], [7.583, 1.398, 6.528], [3.5, 4.143, 9.364], [11.251, 1.744, 7.474], [2.215, 1.526, 6.138], [0.012, 9.239, 10.096], [7.576, 5.878, 4.088], [5.324, 5.446, 8.041], [2.938, 6.296, 2.393], [4.607, 3.03, 7.262], [0.847, 6.628, 7.261], [5.229, 5.835, 1.305], [0.14, 4.312, 8.179], [4.07, 2.276, 11.27], [10.52, 5.287, 0.944], [4.996, 7.416, 9.764], [9.079, 3.79, 2.333], [2.43, 7.577, 5.465], [1.367, 5.378, 4.928], [9.395, 11.066, 8.832], [0.441, 0.526, 10.363], [7.226, 7.043, 8.131], [6.013, 8.584, 0.577], [9.134, 3.365, 7.316], [10.904, 2.513, 1.017], [2.495, 10.078, 5.378], [8.986, 10.749, 5.057], [5.416, 10.189, 2.581], [1.568, 3.074, 10.666], [10.146, 2.695, 9.683], [5.825, 1.001, 9.085], [7.766, 5.937, 1.304]], "Si": [[0.608, 1.682, 6.009], [1.967, 6.2, 6.171], [2.424, 7.708, 1.757], [6.077, 6.406, 9.078], [10.59, 3.895, 1.774], [8.266, 10.01, 8.278], [9.048, 6.367, 4.52], [7.614, 11.327, 5.712], [8.138, 2.866, 6.158], [4.08, 4.459, 7.875], [3.046, 2.767, 10.119], [5.363, 0.27, 3.366], [6.547, 5.236, 0.547], [8.697, 7.25, 7.49], [10.483, 3.027, 8.131], [4.229, 5.34, 2.498], [1.837, 8.827, 4.616], [6.47, 9.918, 1.369], [4.692, 8.475, 10.952], [9.093, 10.987, 1.819], [11.278, 5.911, 8.384], [0.14, 4.44, 4.539]]}}, "run_times": ["melt and quench on the learned potential PET-MAD-S 1.6, 6 runs (99 to 102 atoms): 3,824 to 5,424 s each on 4 vCPUs (Intel Xeon).", "r²SCAN+rVV10 relaxation in VASP, 6 runs (99 to 102 atoms): 489 to 1,653 s each on 16 vCPUs (AMD EPYC, Intel Xeon).", "r²SCAN response to a field in VASP, 4 runs (99 to 102 atoms): 1,089 to 2,707 s each on 16 vCPUs (AMD EPYC, Intel Xeon).", "r²SCAN+rVV10 force constants in VASP, 4 runs (99 to 102 atoms): 758 to 1,181 s each on 16 vCPUs (AMD EPYC, Intel Xeon).", "r²SCAN+rVV10 elastic constants in VASP, 6 runs (99 to 102 atoms): 1,521 to 2,705 s each on 16 vCPUs (AMD EPYC, Intel Xeon).", "HSE06 levels in VASP, 4 runs (99 to 102 atoms): 212 to 303 s each on 16 vCPUs (AMD EPYC, Intel Xeon).", "r²SCAN optical spectrum in VASP, 4 runs (99 to 102 atoms): 696 to 1,074 s each on 16 vCPUs (AMD EPYC, Intel Xeon).", "r²SCAN response to a field in VASP (again, by damped steps, as the Born charges had missed their sum rule), 2 runs (99 to 102 atoms): 1,518 to 3,110 s each on 16 vCPUs (AMD EPYC, Intel Xeon)."]}